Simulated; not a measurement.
{"formula": "LiGaS2", "space_group": "Pna2_1", "property": "relaxed structure and ground state", "method": {"name": "BEEF-vdW", "program": "VASP 6.6.1", "in_general": "The crystal is relaxed with density functional theory in VASP, a plane-wave PAW code, using BEEF-vdW, a nonlocal van der Waals functional that was trained on molecules, solids and surfaces, with spin. DFT starts from a learned potential's guess (PET-MAD or PET-OMat) where that lies near the starting structure, and from the starting structure too where the guess goes far. A few collinear magnetic orders are tried wherever a moment survives, and the relaxation keeps the starting symmetry unless such an order lowers it. All this is at 0 K, for perfectly ordered crystals, without zero-point energy, spin–orbit coupling or a Hubbard U. VASP gives the energies, forces and stresses, and our own optimiser moves the atoms and the cell, with the stress corrected for the finite cutoff."}, "structure": {"cell": {"a": 6.612, "b": 7.91, "c": 6.311}, "sites": [["Li", "4a", 0.0867, 0.124, 0], ["Ga", "4a", 0.0739, 0.6264, 0.0035], ["S", "4a", 0.0687, 0.6179, 0.3713], ["S", "4a", 0.0932, 0.1337, 0.3875]], "relaxed_in": "BEEF-vdW", "starting_structure": "a measured one from the Crystallography Open Database", "before_relaxation": {"space_group": "Pna2_1", "cell": {"a": 6.513, "b": 7.863, "c": 6.218}, "sites": [["Li", "4a", 0.083, 0.123, 0], ["Ga", "4a", 0.0735, 0.626, 0.0068], ["S", "4a", 0.0662, 0.6164, 0.3734], ["S", "4a", 0.0944, 0.1367, 0.392]]}}, "values": {"volume_Å3_per_atom": 20.63, "density_g_per_cm3": 2.83, "formation_energy_eV_per_atom": -1.075, "band_gap_eV": 2.99, "least_direct_gap_eV": 2.99, "magnetic_order": "none"}, "measured": ["Measured at an unlisted temperature: a = 6.513 Å, b = 7.863 Å and c = 6.218 Å (Isaenko et al., Crystal Research and Technology 38, 379, 2003; COD 1531588). The relaxed volume is 3.6% larger. In the measured cell, the relaxed fractional coordinates put every atom within 0.03 Å of its measured place."], "notes_on_the_results": {"notes": ["Relaxed LiGaS₂: space group Pna2_1, 16 atoms in the primitive cell, 20.63 Å³ per atom, 2.83 g/cm³", "Neighbours: Li has 4 S at 2.42 to 2.46 Å [LiS₄ tetrahedron]. Ga has 4 S (2 at 2.31 and 2 at 2.32 Å) [GaS₄ tetrahedron]. S1 has 2 Ga at 2.31 and 2.32 Å and 2 Li at 2.42 and 2.43 Å. S2 has 2 Ga at 2.31 and 2.32 Å and 2 Li at 2.45 and 2.46 Å. The shortest Li–Ga distance is 3.78 Å, Ga–Ga 3.84 Å and Li–Li 3.86 Å.", "Formation energy: −1.075 eV per atom, from bcc Li (space group Im-3m), α-Ga (space group Cmce) and orthorhombic S₈ (space group Fddd).", "Magnetism: no moments survive from a start with parallel spins.", "Band gap (BEEF-vdW): 2.99 eV, direct, at Γ."]}, "run_times": {"this_calculation": ["VASP, BEEF-vdW single point, 2 runs (16 atoms): 31 s (3×3×3 k-mesh, spin-polarised, light settings) and 81 s (72 k-points) on 32 vCPUs.", "The learned potential PET-OMat, finite-difference Hessian to precondition DFT's relaxation (16 atoms): 12 s on 4 vCPUs (AMD EPYC).", "VASP, BEEF-vdW relaxation (16 atoms, 3×3×3 k-mesh, 3 steps): 2.7 min on 32 vCPUs (AMD EPYC).", "VASP, BEEF-vdW single point with band energies (16 atoms, 36 k-points, bands at 59 k-points): 98 s on 32 vCPUs (AMD EPYC).", "Together these used 3.3 vCPU-hours."]}}